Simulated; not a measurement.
{"formula": "Pd6AuGa2", "space_group": "Fmmm", "property": "electric field gradients and quadrupole couplings", "method": {"name": "r²SCAN", "program": "our DFT code", "known_error": "These runs use's own PAW data, which differ from the ground state's."}, "notes": ["The gradients are for atoms at rest. Vzz is the tensor's principal value of largest size. A coupling is the size of eQVzz/h, for the isotope's tabulated quadrupole moment Q (Stone, IAEA, INDC(NDS)-0833, 2021). A site's number counts its element's sites in the structure's order.", "Spin–orbit coupling is left out, which can move the gradients at and beside Au. In our tests it moved some heavy elements' by next to nothing, and Bi's in Bi₂Se₃ by over half."], "caution": "Some of these results are doubtful; see the notes after them.", "values": {"sites": {"Pd1": {"Vzz_1e21_V_per_m2": -4.24, "asymmetry": 0.77, "isotope": "105Pd", "quadrupole_coupling_size_MHz": 67.7, "highest_NQR_line_MHz": 18.6}, "Pd2": {"Vzz_1e21_V_per_m2": -3.76, "asymmetry": 0.32, "isotope": "105Pd", "quadrupole_coupling_size_MHz": 60.0, "highest_NQR_line_MHz": 17.7}, "Au": {"Vzz_1e21_V_per_m2": -5.45, "asymmetry": 0.24, "Vzz_axis": "along b", "isotope": "197Au", "quadrupole_coupling_size_MHz": 72.0, "highest_NQR_line_MHz": 36.3}, "Ga": {"Vzz_1e21_V_per_m2": -1.94, "asymmetry": 0.16, "isotope": "69Ga", "quadrupole_coupling_size_MHz": 8.0, "highest_NQR_line_MHz": 4.02}}}, "structure": {"cell": {"a": 4.219, "b": 10.173, "c": 12.616}, "sites": [["Pd", "8h", 0, 0.3339, 0], ["Pd", "16m", 0, 0.1521, 0.1752], ["Au", "4a", 0, 0, 0], ["Ga", "8i", 0, 0, 0.3434]], "relaxed_in": "r²SCAN", "starting_structure": "a calculated one from the Alexandria database"}, "ground_state": {"method": "r²SCAN", "program": "our DFT code", "energy_above_hull_meV_per_atom": 57, "magnetic_order": "none"}, "notes_on_the_results": {"notes": ["By Löwdin's projections in our DFT code, Au's d orbitals hold 9.67 electrons, and dxy + dx²−y² − (dxz + dyz)/2 − dz² is −0.05, with z along the axis of Vzz. These counts move charge from anions to cations, so they compare only between sites with like neighbours, and to about 0.03 electron. A positive imbalance makes Vzz more positive, but uneven p orbitals, which aren't counted, often outweigh it.", "The gradient at Pd1 and Pd2 is what is left of large parts that cancel. In our repeats of gradients over 0.3 × 10²¹ V/m² that passed our other checks, our DFT code's and VASP's sizes differed by over a quarter at 3 of 36 sites of Pd.", "The gradient at Au is less sure than the known error says. Those of linear gold(I) were 11 to 38% too small, and those of square-planar gold(III) up to 1.9 mm/s off, most of all where the measured one is near zero.", "At Pd1, Pd2 and Ga, a coarser mesh of k-points may change the gradient by up to a quarter, or by 0.04 × 10²¹ V/m² where it is small."]}, "run_times": {"this_property": ["Our DFT code, r²SCAN single point with electric field gradients (9 atoms, 3,000 k-points): 2.2 min on 4 vCPUs (Intel Xeon).", "Our DFT code, r²SCAN single point with electric field gradients on a coarser k-mesh as a check (9 atoms, 1,536 k-points): 69 s on 4 vCPUs (Intel Xeon).", "Our DFT code, r²SCAN single point (9 atoms, 648 k-points): 64 s on 4 vCPUs (Intel Xeon).", "Together these used 18 vCPU-minutes."]}}